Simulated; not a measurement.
{"formula": "NaMnO2", "space_group": "C2/m", "property": "band gap and magnetic moments under pressure", "method": {"name": "r²SCAN+U (U = 1.7 eV on Mn), from cells of slightly less and more volume with the shape and atoms relaxed, at 0 K", "program": "dft", "known_error": "In our tests of r²SCAN on nine mostly stiff crystals without moments, the gap's dE/d ln V was on average 1.0 eV from the measured one and its dE/dP 7 meV per GPa, though a soft crystal's error per GPa can be many times that, and those tests say nothing of a magnet's slopes."}, "notes": ["The remaining notes are on the crystal's structure and ground state.", "In our tests on oxides, the gap in r²SCAN with a U missed measured ones by 0.5 eV on average, and was about as often too wide as too narrow.", "r²SCAN+U can choose the wrong magnetic order, or give one to a crystal that really has none."], "values": {"gap_slope_with_pressure_meV_per_GPa": -23.2, "gap_slope_with_log_volume_eV": 2.23, "least_direct_gap_slope_with_log_volume_eV": 2.12, "log_moment_slope_with_log_volume": 0.14, "hydrostatic_bulk_modulus_GPa": 96.0}, "structure": {"cell": {"a": 5.675, "b": 2.867, "c": 5.774, "beta": 113.26}, "sites": [["Na", "2a", 0, 0, 0], ["Mn", "2d", 0, 0.5, 0.5], ["O", "4i", 0.2059, 0, 0.7061]], "relaxed_in": "r²SCAN+U (U = 1.7 eV on Mn)", "starting_structure": "a measured one from the Crystallography Open Database"}, "ground_state": {"method": "r²SCAN+U", "program": "dft", "energy_above_hull_meV_per_atom": 0, "band_gap_eV": 2.18, "magnetic_order": "antiferromagnetic"}, "notes_on_the_results": {"notes": ["With 2% less and more volume (steps of 0.02 in ln V), and the shape and atoms relaxed, in the same magnetic order, the pressure changes by +2.04 and −1.80 GPa, which is a bulk modulus of 96.0 GPa. Each 1% of volume changes a by 0.52%, b by 0.13% and c by 0.48%, and the angles too.", "The r²SCAN+U gap changes by −45 meV when squeezed and by +45 meV when stretched, so dE/d ln V is 2.23 eV and dE/dP is −23.2 meV per GPa.", "The least direct gap changes by −43 meV when squeezed and by +42 meV when stretched, so its dE/d ln V is 2.12 eV and its dE/dP is −22.0 meV per GPa.", "The integral of the spin density's size, which is 1.03 μB per atom, changes by −0.29% when squeezed and by +0.28% when stretched, so d ln m/d ln V is 0.14."]}, "run_times": {"this_property": ["r²SCAN+U relaxation in a fixed cell, 9 runs (8 atoms, 504 k-points, spin-polarised): from 13 s (1 step) to 24 s (4 steps) on 16 vCPUs (AMD EPYC), summing to 3.0 min.", "r²SCAN+U single point with band energies, 3 runs (8 atoms, 504 k-points, spin-polarised): from 13 s (bands at 172 k-points) to 20 s (bands at 173 k-points) on 16 vCPUs (AMD EPYC), summing to 48 s.", "Together these used 61 vCPU-minutes."]}}